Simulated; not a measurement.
{"formula": "Li8Hg3", "space_group": "R-3m", "property": "electric field gradients and quadrupole couplings", "method": {"name": "r²SCAN", "program": "dft", "known_error": "In our tests on 74 crystals, 83 quadrupole couplings of various elements lay typically 10% from the measured ones, and within 25% four times in five, though small ones can be far off."}, "notes": ["Spin–orbit coupling is left out, which can move the gradients at and beside Hg. In our tests it moved some heavy elements' by next to nothing, and Bi's in Bi₂Se₃ by over half."], "caution": "Some of these results are doubtful; see the notes after them.", "values": {"sites": null}, "structure": {"cell": {"a": 4.592, "c": 31.082}, "sites": [["Li", "6c", 0, 0, 0.0899], ["Li", "6c", 0, 0, 0.1803], ["Li", "6c", 0, 0, 0.2713], ["Li", "6c", 0, 0, 0.3631], ["Hg", "3a", 0, 0, 0], ["Hg", "6c", 0, 0, 0.452]], "relaxed_in": "r²SCAN", "starting_structure": "a calculated one from the Open Quantum Materials Database"}, "ground_state": {"method": "r²SCAN", "program": "dft", "energy_above_hull_meV_per_atom": 4, "magnetic_order": "none"}, "notes_on_the_results": {"notes": ["The gradients are for atoms at rest. Vzz is the tensor's principal value of largest size, in 10²¹ V/m², and η its asymmetry. C_Q is the size of eQVzz/h, for ²⁰¹Hg, which has spin 3/2 and Q = +387 mb (Stone, IAEA, INDC(NDS)-0833, 2021). A site's number counts its element's sites in the structure's order. None is given as a value, since a gradient at Hg didn't settle.", "The gradient at Hg1 didn't settle, since its Vzz of about +1.06 changes by 0.59 on a coarser mesh of k-points.", "At Hg2, Vzz = −3.44 along c (along its bonds to Hg and Li) and η = 0, so ²⁰¹Hg has C_Q = 32.2 MHz and its NQR line at 16.1 MHz. A coarser mesh of k-points changes it by 8%.", "Vzz at other sites: Li1 +0.01, Li2 +0.03, Li3 −0.01, Li4 −0.02.", "At another element's site that isn't called unsure, a coarser mesh of k-points may change the gradient by up to a quarter, or by 0.04 × 10²¹ V/m² where it is small."]}, "run_times": {"this_property": ["r²SCAN single point with electric field gradients (11 atoms, 1,058 k-points, 800 eV cutoff): 17 s on 16 vCPUs (Intel Xeon).", "r²SCAN single point with electric field gradients (11 atoms, 578 k-points, 800 eV cutoff): 33 s on 4 vCPUs (Intel Xeon).", "Together these used 6.7 vCPU-minutes."]}}